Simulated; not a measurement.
{"formula": "La2Ni3CuSi4", "space_group": "P-4m2", "property": "Bader charges", "method": {"name": "r²SCAN, with Bader's analysis of the density", "program": "our DFT code", "known_error": "In our tests on over 100 crystals, our DFT code's and VASP's mean charges of an element differed by 0.01 e in the median, and by about 0.3 e at most, in perchlorates, where our DFT code's match a calculation with all the electrons."}, "notes": ["Sites are numbered by element in the order of the structure's list, and are given only where an element's atoms differ by 0.05 e or more.", "A Bader charge is not an oxidation state: in a salt it's usually smaller, and in an alloy it also counts how the atoms share the space.", "Our own script averages the atoms' charges, and gives any maximum of the density on a bond between two like atoms of a non-metal or metalloid to those atoms.", "Electrons between the atoms, as in an electride, count as an atom's unless the density has a maximum there."], "values": {"mean_charges_e": {"La": 1.52, "Ni": -0.66, "Cu": -0.32, "Si": -0.18}, "charges_of_unlike_sites_e": {"Ni1": -0.46, "Ni2": -0.77, "Si1": 0.0, "Si2": 0.0, "Si3": -0.37}, "mean_basin_volumes_Å3": {"La": 19.8, "Ni": 14.8, "Cu": 14.1, "Si": 16.2}}, "structure": {"cell": {"a": 4.098, "c": 9.701}, "sites": [["La", "2g", 0, 0.5, 0.2519], ["Ni", "1a", 0, 0, 0], ["Ni", "2g", 0, 0.5, 0.6189], ["Cu", "1b", 0.5, 0.5, 0], ["Si", "1c", 0.5, 0.5, 0.5], ["Si", "1d", 0, 0, 0.5], ["Si", "2g", 0, 0.5, 0.8714]], "relaxed_in": "r²SCAN", "starting_structure": "a calculated one from the Alexandria database"}, "ground_state": {"method": "r²SCAN", "program": "our DFT code", "energy_above_hull_meV_per_atom": 7, "magnetic_order": "none"}, "run_times": {"this_property": ["Our DFT code, r²SCAN single point with Bader charges (10 atoms, 576 k-points): 57 s on 4 vCPUs (AMD EPYC)."]}}